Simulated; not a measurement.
{"title": "Diffusion of Rh through Al, by vacancies", "series": ["Guests in Al, on the host's site", "Rh in elemental metals, on the host's site"], "method": "Plane-wave PAW DFT in our DFT code, in a neutral periodic cell of the ideal crystal, of fixed size, at 0 K, with no zero-point energy or spin–orbit coupling. The learned potential PET-MAD-S 1.6 proposed starting structures, and gives none of the values. r²SCAN relaxed them with quicker settings: a 2×2×2 k-mesh, a smearing of 0.2 eV, coarser grids, larger cores for a host's late metals, and plane waves that fade out around 390 eV. r²SCAN's energies are single points at those structures, on a 9×9×9 mesh (interpolated from a coarser one) with that cutoff at 450 eV and a search for lower electronic and magnetic states, and are extrapolated from a smearing of 0.1 eV to none. PBEsol, RPBE and optB86b-vdW gave single points on the coarse mesh, with spin only where r²SCAN has moments and with those structures stretched to each one's own lattice, and take r²SCAN's correction for the mesh.", "search": "The potential found 3 forms and tried 32 paths between them. r²SCAN then made 4 relaxations, screened the saddles that could matter by single points, and made 2 climbing-image elastic bands, from bent starts. No saddle's vibrations were calculated. The search allows one vacancy, within 5.1 Å of the guest, and at most one host atom on a wrong site, so it leaves out clusters of vacancies. This is diffusion through the perfect lattice, while in a real film grain boundaries are often much faster.", "definitions": "The migration barrier is the highest saddle of the lowest path found on which the guest can travel without end, over the defect's lowest form. The pair has to travel as a whole, so the vacancy must also get round the guest, or leave it and come back. A binding energy is positive where the two attract. The activation energies are the highest saddle over the lone guest on its site, with and without the cost of making the vacancy, and hold at low temperature while few guests are paired. But where a vacancy costs less than the binding energy, most guests on these sites are paired in equilibrium, so the one with equilibrium vacancies counts from the pair, and equals the migration barrier. Clusters aren't allowed for. A guest that prefers another sort of site has to pay that difference too. A removed host atom joins the host. A relaxation volume is by how much the defect would swell a free crystal, and directions are on the conventional cell's three axes.", "known_errors": "Against measurements, the main method's activation energies were 7% off on average (0.23 eV, and at worst 32% too low, for Pt in Pt) for self-diffusion in 9 metals, and 6% off on average (0.22 eV, and at worst 17% too high, for Al in Zr) for 14 solutes in Ni, W, Ti and Zr. Differences between guests in one host were off by 0.28 eV, which is 74% of their mean size, and 10 of the 11 over 0.3 eV had the right sign. That misses our mark for the differences. The barrier wasn't checked apart from the other terms. In tests, a final mesh 1.6 times as dense moved 9 barriers by 0.01 eV on average (0.4% of their size, and 0.03 eV at most), and 21 vacancies' formation energies by 0.03 eV on average (1.4% of their size, and 0.13 eV at most). Cells of twice the size moved 14 barriers by 0.09 eV on average (3.0% of their size, and 0.39 eV at most), and 12 vacancies' formation energies by 0.07 eV on average (2.3% of their size, and 0.29 eV at most). VASP in our DFT code's place moved 7 barriers by 0.01 eV on average (0.3% of their size, and 0.02 eV at most), and 4 vacancies' formation energies by 0.01 eV on average (0.3% of their size, and 0.02 eV at most). The search can miss a lower path or form. Of 53 routes that a test searched again, twice as hard and with other potentials, 4 ended with a saddle or a resting form over 0.1 eV lower, and 2 with one that much higher, by up to 23% of the barrier. Binding energies are less sure in proportion. The denser mesh moved 7 of them by 0.03 eV on average (9% of their size, and 0.06 eV at most), and the larger cells moved 10 by 0.04 eV (10%, and 0.14 eV at most).", "host": {"name": "Al", "structure": "face-centred cubic", "space_group": "Fm-3m (225)", "r²SCAN lattice constants, Å": [3.995, 3.995, 3.995], "r²SCAN bulk modulus, GPa": 91, "supercell": "108 sites, at least 11.98 Å from their images"}, "values": {"migration barrier, eV": {"r²SCAN": 1.55, "PBEsol": 1.43, "RPBE": 1.29, "optB86b-vdW": 1.31}, "vacancy's formation energy, eV": {"r²SCAN": 0.73, "PBEsol": 0.69, "RPBE": 0.55, "optB86b-vdW": 0.52}, "activation energy with equilibrium vacancies, eV": {"r²SCAN": 2.26, "PBEsol": 2.13, "RPBE": 1.86, "optB86b-vdW": 1.87}, "binding energy of the lowest pair, eV": {"r²SCAN": 0.02, "PBEsol": -0.01, "RPBE": -0.03, "optB86b-vdW": -0.04}, "activation energy at a fixed concentration of vacancies, eV": {"r²SCAN": 1.53, "PBEsol": 1.44, "RPBE": 1.31, "optB86b-vdW": 1.35}, "r²SCAN binding energy of a pair 4.89 Å apart, partly with the quicker settings, eV": 0.02, "the path's highest hop that moves the guest": {"in which": "the guest moves 3.12 Å", "its top over the lowest pair, eV": {"r²SCAN": 1.55, "PBEsol": 1.43, "RPBE": 1.29, "optB86b-vdW": 1.31}}, "directions": "That barrier is for travel in all three dimensions.", "agreement": "r²SCAN, PBEsol, RPBE and optB86b-vdW put the migration barrier from 1.29 to 1.55 eV, a spread of 17% of r²SCAN's value."}, "rates": {"about": "Each is log₁₀ of a rate in s⁻¹, as ν exp(−E/kT) with that functional's energy. ν is 2.7 THz, the frequency in a sine-shaped well of the limiting hop's r²SCAN height, length and mass. That leaves out the entropy and the number of equivalent hops, which can add two or more decades, and an error of 0.1 eV is 0.75 decades at 400 °C.", "one pair's passages over the highest saddle": {"100 °C": {"r²SCAN": -8.5, "PBEsol": -6.8, "RPBE": -4.9, "optB86b-vdW": -5.3}, "400 °C": {"r²SCAN": 0.8, "PBEsol": 1.8, "RPBE": 2.8, "optB86b-vdW": 2.6}, "800 °C": {"r²SCAN": 5.2, "PBEsol": 5.7, "RPBE": 6.4, "optB86b-vdW": 6.3}}, "one guest atom's, with equilibrium vacancies": {"100 °C": {"r²SCAN": -18.1, "PBEsol": -16.4, "RPBE": -12.7, "optB86b-vdW": -12.8}, "400 °C": {"r²SCAN": -4.5, "PBEsol": -3.5, "RPBE": -1.5, "optB86b-vdW": -1.6}, "800 °C": {"r²SCAN": 1.8, "PBEsol": 2.4, "RPBE": 3.7, "optB86b-vdW": 3.6}}}, "the lowest form, in r²SCAN": {"form": "The guest is on a site of Al, 0.15 Å from its centre. Empty site: Al (3.0 Å from the guest).", "guest's nearest atoms' distances, Å": {"Al": [2.65, 2.7, 2.7, 2.7, 2.71, 2.78, 2.78, 2.78, 2.78, 2.78, 2.78]}, "guest's moment, μB": 0.0, "relaxation volume, Å³": -11.3, "atoms around the guest (x y z from it, Å)": "Al -1.88 0.00 -1.88; Al 0.10 1.96 -1.86; Al 0.10 -1.96 -1.86; Al -1.86 1.96 0.10; Al -1.86 -1.96 0.10; Al 0.15 1.86 2.05; Al 2.05 -1.86 0.15; Al 2.06 1.86 0.15; Al 2.06 0.00 -1.87; Al 0.15 -1.86 2.05; Al -1.87 0.00 2.05"}, "the highest saddle, in r²SCAN": {"on a hop in which": "the guest moves 3.12 Å", "guest's nearest atoms' distances, Å": {"Al": [2.41, 2.41, 2.57, 2.57, 2.63, 2.63]}, "guest's moment, μB": 0.0, "relaxation volume, Å³": -4.3, "atoms around the guest (x y z from it, Å)": "Al -0.68 2.20 0.68; Al -0.68 -2.21 0.68; Al -2.51 0.00 0.55; Al -0.55 0.00 2.51; Al 1.27 1.91 -1.27; Al 1.27 -1.92 -1.27; Al 3.30 0.00 -1.30; Al 1.30 0.00 -3.30"}, "path": {"about": "Energies here are r²SCAN's with the quicker settings, over form A, which is the lowest with the final ones. These hops can be repeated without end, and each round advances the guest by 1.41 Å along [1 1 0] on average.", "forms": {"A": {"energy, eV": 0.0, "form": "The guest is on a site of Al, 0.15 Å from its centre. Empty site: Al (3.0 Å from the guest)."}}, "hops": [{"from": "A", "to": "A", "in which": "the guest moves 3.12 Å", "top, eV": 1.53}, {"from": "A", "to": "A", "in which": "an atom of Al moves 2.57 Å", "top, eV": 0.53}]}, "run_times": ["r²SCAN relaxation of the perfect supercell, in our DFT code (108 atoms): 19 s on 16 vCPUs (AMD EPYC).", "r²SCAN single points at the full cutoff, on the fine mesh with a search for lower electronic states, and on the coarse mesh, in our DFT code, 6 runs (107 to 108 atoms): 19 to 28 s each on one H100.", "single points in PBEsol, RPBE, optB86b-vdW, in our DFT code, 4 runs (107 to 108 atoms): 8 to 16 s each on one H100.", "relaxations of a reference crystal or molecule in each functional, in our DFT code, 4 runs (1 atoms): 5 to 12 s each on 8 vCPUs (AMD EPYC).", "a search for forms and paths with the learned potential PET-MAD-S 1.6, which only proposes structures (107 atoms): 709 s on 8 vCPUs (AMD EPYC).", "a stretch of the search for the lowest path, which is many r²SCAN relaxations and elastic bands, in our DFT code (107 atoms): 57 s on one H100.", "a search for single sites' forms with the learned potential PET-MAD-S 1.6, which only proposes structures, 2 runs (107 to 108 atoms): 128 to 176 s each on 4 vCPUs (AMD EPYC).", "r²SCAN relaxations of one site, in our DFT code, 2 runs (107 to 108 atoms): 16 to 81 s each on 8 vCPUs (AMD EPYC, AMD EPYC 9755)."]}